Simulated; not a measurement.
{"formula": "La2RhAl7", "space_group": "P-4m2", "property": "orbital make-up of the electronic states", "method": {"name": "r²SCAN, with Löwdin's projections of the states", "program": "our DFT code", "known_error": "In our tests on 61 crystals, our DFT code and VASP agreed within 0.05 eV on a centre and 1 point on a share nine times in ten, but another choice of orbitals often changes a share by 10 to 60% of itself, and typically moves a centre by 0.1 eV, or by 0.3 for an early metal's d and 0.7 for a metal's p."}, "notes": ["Our DFT code projects the states on free atoms' orbitals, made orthogonal by Löwdin's method, and our own script averages over energy, so counts and shares are approximate.", "A shell's centre is the mean energy of the middle 80% of its filled states, over all its element's atoms, and its marks are the means around their 10% and 90% points. Its count includes its share of the bonds, so a formally empty shell has one too.", "Energies are from the Fermi level, and states are counted down to −12 eV, or −17 for La 5d and Al 3p. A shell may have gaps between its marks, so its centre is a mean and needn't be a level. Weight in a distant band can pull a mark far out, and the centre too.", "Densities of states are of both spins, and are converged to about 5%, except beside narrow peaks and in dips. Those at the Fermi level are averaged over about 0.1 eV, so beside a steep edge they take in its tail.", "The rest of the states lies in shells that aren't named, such as most elements' outer s, or in no orbital, as between the atoms. Most metals' empty p shells aren't projected on, so their neighbours' counts and shares take in part of that weight.", "The d shell of La is wide enough to take in part of the neighbours' states, so its weight in the filled states and at the Fermi level can be too high.", "The f shell of La is empty in the free atom, so its count is mixed in from other states, and its weight in the filled states and at the Fermi level depends much on the projection."], "values": {"filled_shells": {"La 5d": {"electrons_per_atom": 2.3, "centre_eV": -2.19, "lower_mark_eV": -6.1, "upper_mark_eV": -0.4}, "La 4f": {"electrons_per_atom": 0.1, "centre_eV": -1.62, "lower_mark_eV": -4.3, "upper_mark_eV": -0.2}, "Rh 4d": {"electrons_per_atom": 8.4, "centre_eV": -2.28, "lower_mark_eV": -3.7, "upper_mark_eV": -0.9}, "Al 3p": {"electrons_per_atom": 2.1, "centre_eV": -3.13, "lower_mark_eV": -6.9, "upper_mark_eV": -0.8}}, "states_at_the_fermi_level_per_eV_per_atom": 0.34, "mean_states_per_eV_per_atom_in_ranges_from_the_fermi_level": {"−1.5 to 0 eV": 0.5, "−0.3 to 0 eV": 0.37, "0 to 0.3 eV": 0.4, "0 to 1.5 eV": 0.49}, "shares_at_the_fermi_level_percent": {"Al 3p": 42, "La 5d": 30, "Rh 4d": 15, "La 4f": 4, "the rest": 9}, "states_at_the_fermi_level_per_eV_per_atom_of_its_element": {"La 5d": 0.52, "La 4f": 0.068, "Rh 4d": 0.52, "Al 3p": 0.2}}, "structure": {"cell": {"a": 4.29, "c": 11.091}, "sites": [["La", "2g", 0, 0.5, 0.2494], ["Rh", "1a", 0, 0, 0], ["Al", "1b", 0.5, 0.5, 0], ["Al", "1c", 0.5, 0.5, 0.5], ["Al", "1d", 0, 0, 0.5], ["Al", "2g", 0, 0.5, 0.6419], ["Al", "2g", 0, 0.5, 0.8776]], "relaxed_in": "r²SCAN", "starting_structure": "a calculated one from the Alexandria database"}, "ground_state": {"method": "r²SCAN", "program": "our DFT code", "energy_above_hull_meV_per_atom": 97, "magnetic_order": "none"}, "notes_on_the_results": {"notes": ["Within 1.5 eV of the Fermi level the density of states, per eV and atom and averaged over about 0.1 eV, is highest (0.81) at +1.40 eV. Within 1.5 eV of the Fermi level it is lowest (0.13) at +0.60 eV."]}, "run_times": {"this_property": ["Our DFT code, r²SCAN single point with density of states (10 atoms, 256 k-points, 1,350-point k-mesh for the density of states): 16 s on 16 vCPUs (Intel Xeon)."]}}